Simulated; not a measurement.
{"defect": "C in place of O", "passivant": "H", "place": "6.9 Å into the amorphous InGaZnO₄ from interface 1, amorphous InGaZnO₄ under amorphous Al₂O₃", "stack": "amorphous Al₂O₃ on amorphous InGaZnO₄", "series": ["H beside C on the O site of amorphous InGaZnO₄ in a stack of amorphous Al₂O₃ on amorphous InGaZnO₄, by its depth at interface 2, amorphous InGaZnO₄ over amorphous Al₂O₃"], "model": "The clean cell has 270 atoms and is 11.0 × 11.0 Å in the plane. It repeats 14 Å of amorphous InGaZnO₄ and 11 Å of amorphous Al₂O₃, with no vacuum. The periodic stack has 14 Å of amorphous InGaZnO₄ and 11 Å of amorphous Al₂O₃, with two abrupt interfaces and no hydrogen. Both glasses were melted and quenched together, with walls to keep their cations from mixing, on the learned potential NEP89, and then annealed on the learned potential PET-MAD, while a restraint kept the layers from polarising along the normal. This one was chosen from 8 that r²SCAN relaxed, by their energies, gaps, built-in fields and odd coordinations. r²SCAN aged it by keeping whichever of 630 local disturbances lowered it, and relaxed its atoms and its period at a fixed area. The disorder of so small a cell leaves a built-in field of about 0.4 V/nm in the amorphous InGaZnO₄, in r²SCAN. It is one model of many possible local structures.", "method": "Plane-wave PAW DFT in our DFT code, with waves that fade out about a cutoff of 510 eV and end at 561, the one k-point (¼, ¼, ¼) and 0.01 eV of Gaussian smearing. The meta-GGA r²SCAN and the screened hybrid HSE06 each relaxed all the atoms, at a fixed lattice. The learned potential PET-MAD, which knows no charge, relaxed 120 starts of the bare defect and 140 with the passivant, and proposed their forms. Rough neutral single points, and then the relaxed states' orbitals, suggested which charges could be stable with the Fermi level between about -0.2 and 2.9 eV on HSE06's scale below. No charge past ±4 was tried, nor past ±2 in a cell that differs from the clean one only by an O atom or an added H. This case is an exception, as its search went on to +7. r²SCAN relaxed the likeliest forms, and any that were built by rule, with the charge +6, +5, +4, +3, +2 or 0 when bare and +7, +5, +4, +3, +2, +1, 0 or −1 with the passivant. In each charge that the bare defect or the passivated one held, it also relaxed any new form among the lowest two that another learned potential found from those forms and 32 or more distortions. For the bare and the passivated defect that search had two rounds, whose starts and forms are counted together, repeats included. The second had more and other distortions, and handed up to twice as many forms to r²SCAN. In the end, in the model of the images, one Gaussian and its dipole were replaced, unless that gave a lower energy, by three Gaussian charges of either sign, at the defect's centre and 4 Å above and below it, which add up to its own and are fitted to the far atoms' potential. The forms were then ranked again. HSE06 relaxed the lowest of them, and further starts. Each charge's lowest state was then solved again with a free spin and a search for lower electronic states. A charge counts only if it stays at the defect, and its periodic images are removed by this study's own solution of Komsa and Pasquarello's model for layered dielectrics. The single points are only of the charges that HSE06 holds. So small a cell can't show a shallow level. A layer's band edges are calculated apart, in the same functional on a k-mesh, and lined up by the potential at its inner atoms. They are the bulk material's, and lack a thin layer's confinement, though a monolayer's are those of the lone sheet. A crystal's have r²SCAN's shift from spin–orbit coupling, which nothing else has, and a glass's lie in the tails of its bands. No energy has vibrations or temperature.", "known_errors": "Against 10 measured activation energies of H₂'s reaction with dangling bonds and of the H's loss, with zero-point terms, HSE06 was 0.35 eV off on average (16% of their size). That missed our marks, but beat predicting no change between like cases. The others' mean misses were: HISS 0.36 eV (17%), r²SCAN 0.39 eV (18%). At the Si and Ge of a channel, its barriers counted from H₂ in the gas were on average 0.33 eV too low (21%), and its energies to free an H atom 0.48 eV too high (18%). Some of the measured barriers count from H₂ dissolved in the oxide, which could move that first error by 0.1 eV (6%) either way. Those are all in Si, SiGe, SiC or SiO₂, and no other material's, passivant's or step's energy was checked. r²SCAN's anharmonic X–H stretches were on average 2.6% from 12 measured ones, some of them on free surfaces. That failed our check, as it did no better between like cases than predicting no change. Against 10 measured levels of dangling bonds at Si and SiC under SiO₂, HSE06 was 0.58 eV off on average (28% of the gap). That failed our check, as it did no better between like cases than predicting no change. On Si its +1/0 levels were on average 0.31 eV too low (28%), and its 0/−1 levels 0.13 eV too high (12%). On SiC those of a C adatom over a second-layer C, which may not be the measured centre, were 2.01 eV too high (62%). Against 46 measured levels of main-group defects in bulk crystals, placed in the middle of such stacks' channels, HSE06 gave a value for 43, and was 0.13 eV off on average (7% of the gap). That missed our marks, but beat predicting no change between like cases. Against 24 measured levels of transition metals placed likewise, HSE06 was 0.18 eV off on average (13% of the gap). That passed our check. Against 9 measured levels in insulators, which are less surely assigned, HSE06 gave a value for 7, and was 0.54 eV off on average (8% of the insulator's calculated gap), mostly too low. That missed our marks, but beat predicting no change between like cases. Against 36 measured valence offsets at insulators, HSE06 was 0.73 eV off on average (36% of their size), mostly too low. That missed our marks, but beat predicting no change between like cases. HSE06's isotropic hyperfine couplings were a median of 22% from 9 measured ones. That missed our marks, but beat predicting no change between like cases. This stack's HSE06 barrier for holes from amorphous InGaZnO₄ into amorphous Al₂O₃, as a mean over its interfaces, is 1.21 eV (127%) under one laboratory's measurement, and has the opposite sign, so which side's band edge is the higher is probably wrong here. A 4×4 k-mesh moved r²SCAN's formation energies of seven defects by up to 0.03 eV (about 1%) in a stack on Si that is 12 Å wide, and a Si vacancy's by 0.18 eV (about 5%) in one of 11 Å. The search for forms had one round unless the method says two, and it can miss a lower one, above all in a glass. After one round, a harder search put some charge over 0.1 eV lower in r²SCAN in 18 of 70 random defects, by 0.55 eV on average (19% of those formation energies) and up to 1.3. After two, a third round did so in 8 of 50 others, by 0.47 eV on average (23% of those formation energies) and up to 1.0. A state with fewer than two unpaired electrons had our DFT code's light search for lower electronic states, and its standard one lowered none of 180 such states. In 139 defects, VASP's r²SCAN levels on the same structures differed by 0.02 eV on average (0.8% of the first layer's HSE06 gap). In 73 cases drawn at random, a wider search from another seed found a passivated form over 0.1 eV lower in r²SCAN for 21, by up to 3.44 eV (74% of its binding energy). In 69 cases, VASP's r²SCAN binding energy on the same structures differed by 0.03 eV on average (0.5%).", "notes": ["In HSE06's charge +7 the passivant isn't bonded to C271, as it is in the rest. A level between the two sorts moves the passivant, which may have a barrier.", "The lone interstitial: In HSE06's charge +1 it brings the new bonds Ga18–O129, In24–O110, In24–O231, In37–O72, In37–O218, In39–O117, Zn41–O258, Zn43–O85, Zn44–O104 and O90–H271. In HSE06's charge +1 the stack has rebonded well beyond the defect, and an atom over 5 Å away has moved by over 1 Å. Its energy and levels include that rearrangement.", "In HSE06 the valence band of amorphous Al₂O₃ reaches into the gap of amorphous InGaZnO₄, to 0.46 eV, so a level or a Fermi level under that lies in that band.", "At a level outside the gap of amorphous InGaZnO₄, one of the two charges would in time give its carrier to those bands. It stays at the defect here, since this thin cell's gap is wider or its own atoms hold it.", "Bare: In HSE06 these atoms have left their sites in the clean stack, by up to 2.4 Å: in charge +6, C271, In23, In24, Zn60, O104, O130 and O258; in charge +5, C271, Zn60, O130 and O258; in charge +4, C271, Zn60, O78, O130 and O258. The energies and levels of such a charge include that rearrangement.", "Bare: In HSE06's charge +6 the stack has rebonded well beyond the defect, and an atom over 5 Å away has moved by over 1 Å. Its energy and levels include that rearrangement.", "Bare: In HSE06 the far atoms' potential fits the model of charge +6, +5 and +4 poorly, so its correction is less sure.", "Bare: A level within about 1 eV of an edge of amorphous InGaZnO₄ may be that of a carrier which the glass traps by itself, beside the defect.", "With the passivant: In HSE06 these atoms have left their sites in the clean stack, by up to 2.6 Å: in charge +7, C271, In23, In24, Zn60, O75, O104 and O130; in charge +5, C271, In23, Zn60 and O130; in charge +4, C271, Zn58 and O243. The energies and levels of such a charge include that rearrangement.", "With the passivant: In HSE06's charge +7 and +5 the stack has rebonded well beyond the defect, and an atom over 5 Å away has moved by over 1 Å. Its energy and levels include that rearrangement.", "With the passivant: In HSE06 the far atoms' potential fits the model of charge +7 and +5 poorly, so its correction is less sure.", "With the passivant: A level within about 1 eV of an edge of amorphous InGaZnO₄ may be that of a carrier which the glass traps by itself, beside the defect.", "With the passivant: In charge +7 it lies 5.8 Å into the amorphous InGaZnO₄ from interface 2, amorphous InGaZnO₄ over amorphous Al₂O₃.", "With the passivant: In charge +4 it lies 5.0 Å into the amorphous InGaZnO₄ from interface 2, amorphous InGaZnO₄ over amorphous Al₂O₃."], "conventions": "Edges, levels and orbitals count from each functional's own valence edge of amorphous InGaZnO₄, where that layer comes nearest to the bare defect, though a lone interstitial inside that layer counts from the edge at its own place. A built-in field makes that edge vary with depth, which moves any energy that changes the charge. A binding energy is what it takes to remove the passivant, and a reaction energy is negative where passivation gives energy off. An energy at an edge or at mid-gap has the Fermi level there in amorphous InGaZnO₄, and each defect in its lowest held charge. Atoms keep their numbers in the clean stack, added ones follow those, and z runs across the layers. Each near atom is at its periodic image nearest the defect, so a bond may cross the cell's edge. An IAO charge is an atom's charge in our DFT code's intrinsic atomic orbitals.", "band_edges_eV": {"HSE06": {"amorphous InGaZnO₄": {"valence": 0.0, "conduction": 2.62}, "amorphous Al₂O₃": {"valence": 0.46, "conduction": 5.9}}, "HISS": {"amorphous InGaZnO₄": {"valence": 0.0, "conduction": 3.55}, "amorphous Al₂O₃": {"valence": 0.39, "conduction": 6.9}}, "TASK": {"amorphous InGaZnO₄": {"valence": 0.0, "conduction": 2.47}, "amorphous Al₂O₃": {"valence": 0.37, "conduction": 6.49}}, "r²SCAN": {"amorphous InGaZnO₄": {"valence": 0.0, "conduction": 1.51}, "amorphous Al₂O₃": {"valence": 0.43, "conduction": 4.8}}}, "binding_energy_eV": {"against a free H atom": {"with both in charge +5": {"HSE06": 3.69, "HISS": 3.88, "r²SCAN": 3.8}, "with both in charge +4": {"HSE06": 0.83, "HISS": 0.62, "r²SCAN": 1.49}, "at the valence edge": {"HSE06": 4.9, "HISS": 5.42, "r²SCAN": 4.07}, "at mid-gap": {"HSE06": 3.58, "HISS": 3.65, "r²SCAN": 3.32}, "at the conduction edge": {"HSE06": 2.3, "HISS": 2.16, "r²SCAN": 2.56}}, "against interstitial H, as found at one place 4.7 Å into the amorphous InGaZnO₄": {"at the valence edge, where HSE06 gives that the charge +1": {"HSE06": -0.88, "r²SCAN": -0.86}, "at mid-gap, where HSE06 gives that the charge +1": {"HSE06": -0.88, "r²SCAN": -0.86}, "at the conduction edge, where HSE06 gives that the charge +1": {"HSE06": -0.85, "r²SCAN": -0.86}}}, "reaction_energy_at_mid-gap_eV": {"exchanging atoms with H₂ molecules": {"HSE06": -1.32, "HISS": -1.39, "r²SCAN": -0.98}}, "effect on the gap of amorphous InGaZnO₄": {"bare, it has the charge +6 across the gap, as a fixed charge or an ionised donor; with the passivant, it has a deep level in the gap": ["HSE06"], "bare, it has a deep level in the gap; with the passivant, it has a deep level in the gap": ["HISS", "TASK"], "bare, it has the charge +6 across the gap, as a fixed charge or an ionised donor; with the passivant, it has the charge +7 across the gap, as a fixed charge or an ionised donor": ["r²SCAN"]}, "lowest_held_charges_as_the_Fermi_level_rises_through_that_gap": {"bare": {"HSE06": ["+6"], "HISS": ["+6", "+4"], "TASK": ["+6", "+4"], "r²SCAN": ["+6"]}, "passivated": {"HSE06": ["+7", "+5"], "HISS": ["+7", "+5"], "TASK": ["+7", "+4"], "r²SCAN": ["+7"]}}, "charge_transition_levels_eV": {"bare": {"+6/+5, which are never the lowest together in HSE06": {"HSE06": 4.01, "HISS": 4.86, "TASK": 3.14, "r²SCAN": 3.03}, "+6/+4": {"HSE06": 2.69, "HISS": 3.35, "TASK": 1.96, "r²SCAN": 1.77}, "+5/+4, which are never the lowest together in HSE06": {"HSE06": 1.37, "HISS": 1.83, "TASK": 0.78, "r²SCAN": 0.52}}, "passivated": {"+7/+5": {"HSE06": 2.61, "HISS": 3.2, "TASK": 2.0, "r²SCAN": 1.65}, "+5/+4": {"HSE06": 4.23, "HISS": 5.09, "TASK": 1.95, "r²SCAN": 2.82}}}, "agreement_of_the_functionals": {"spread_of_the_binding_energy_at_mid-gap": "0.33 eV, or 9% of HSE06's binding energy", "all_give_the_reaction_with_the_elements_one_sign": true}, "bare_at_mid-gap_in_HSE06": [{"charge": "+6", "net_spin_moment_mu_B": 0, "atoms": [{"atom": "C271", "bonds_angstrom": {"O78": 1.258, "O140": 1.265, "O258": 1.305}, "bond_angles_degrees": [119.3, 119.9, 120.7], "iao_charge": 0.72}, {"atom": "Ga3", "bonds_angstrom": {"O138": 1.848, "O268": 1.891, "O132": 1.945, "O103": 2.019, "O74": 2.051}, "iao_charge": 1.05, "iao_charge_in_the_clean_stack": 0.99}, {"atom": "O266", "bonds_angstrom": {"Ga6": 1.823, "Zn47": 1.982, "Zn59": 2.002}, "bond_angles_degrees": [102.3, 122.5, 122.7], "iao_charge": -1.07, "iao_charge_in_the_clean_stack": -1.01}, {"atom": "Ga10", "bonds_angstrom": {"O132": 1.819, "O263": 1.835, "O81": 1.847, "O129": 1.863}, "bond_angles_degrees": [97.9, 100.2, 105.4, 110.3, 120.9, 122.7], "iao_charge": 1.05, "iao_charge_in_the_clean_stack": 0.95}, {"atom": "O104", "bonds_angstrom": {"Zn43": 1.944, "In38": 2.106, "In39": 2.239, "In29": 2.335}, "bond_angles_degrees": [93.3, 98.5, 98.7, 101.1, 128.0, 130.3], "iao_charge": -0.94, "iao_charge_in_the_clean_stack": -0.94}, {"atom": "Ga16", "bonds_angstrom": {"O232": 1.797, "O116": 1.878, "O126": 1.935, "O88": 1.947}, "bond_angles_degrees": [93.6, 99.4, 101.6, 112.8, 115.5, 125.7], "iao_charge": 1.07, "iao_charge_in_the_clean_stack": 1.06}, {"atom": "O238", "bonds_angstrom": {"Ga19": 1.834, "Ga17": 1.892, "Zn58": 2.082}, "bond_angles_degrees": [90.7, 102.2, 103.1], "iao_charge": -0.89, "iao_charge_in_the_clean_stack": -0.86}, {"atom": "Ga18", "bonds_angstrom": {"O246": 1.792, "O253": 1.793, "O130": 1.852, "O85": 1.908}, "bond_angles_degrees": [97.5, 100.3, 106.6, 106.9, 119.4, 123.3], "iao_charge": 1.11, "iao_charge_in_the_clean_stack": 1.08}], "new_bonds_angstrom": {"Ga3–O132": 1.95, "Ga16–O88": 1.95, "Ga18–O130": 1.85, "Ga19–O116": 2.0, "In23–O78": 2.39, "In23–O91": 2.25, "In23–O195": 2.02, "In23–O248": 2.15, "In24–O67": 2.41, "In24–O110": 2.17, "In24–O231": 2.26, "In26–O87": 2.25, "In29–O203": 2.39, "In30–O130": 2.02, "In34–O76": 2.49, "In34–O135": 2.2, "In39–O104": 2.24, "In40–O268": 2.17, "Zn49–O88": 2.2, "Zn53–O74": 2.06, "Zn56–O224": 2.29, "Zn57–O78": 2.17, "Zn60–O64": 1.98, "Zn60–O126": 2.03, "O78–C271": 1.26, "O124–Al155": 2.0, "O140–C271": 1.27, "Al170–O222": 2.19, "Al187–O249": 1.89, "O258–C271": 1.31}, "broken_bonds_angstrom": {"Ga3–O266": 2.69, "Ga10–O104": 3.72, "Ga16–O238": 2.47, "Ga18–O78": 4.31, "Ga19–O131": 2.4, "In22–O64": 2.69, "In23–O140": 4.26, "In23–O258": 3.92, "In24–O132": 3.8, "In24–O248": 4.32, "In26–O76": 3.23, "In30–O78": 3.39, "In30–O140": 3.77, "In31–O130": 3.77, "In34–O195": 4.46, "In35–O91": 3.07, "In36–O242": 3.12, "In38–O138": 3.12, "In40–O78": 5.0, "Zn41–O132": 3.08, "Zn53–O81": 2.33, "Zn57–O100": 3.18, "Zn60–O68": 3.53, "Zn60–O129": 3.29, "O88–Al155": 3.36, "O97–Al187": 2.48, "O130–Al149": 4.2, "Al165–O222": 2.71, "Al180–O268": 2.78}, "largest_move_of_a_host_atom_angstrom": {"within 5 Å": 2.86, "beyond": 1.64}, "included_correction_for_periodic_images_eV": 2.69}], "passivated_in_HSE06": [{"charge": "+7", "net_spin_moment_mu_B": 0, "atoms": [{"atom": "C271", "bonds_angstrom": {"O78": 1.252, "O140": 1.267, "O258": 1.311}, "bond_angles_degrees": [118.7, 119.0, 122.3], "iao_charge": 0.7}, {"atom": "H272", "bonds_angstrom": {"O238": 0.984}, "iao_charge": 0.37}, {"atom": "Ga3", "bonds_angstrom": {"O268": 1.867, "O138": 1.921, "O132": 1.937, "O103": 2.03, "O74": 2.042}, "iao_charge": 1.05, "iao_charge_in_the_clean_stack": 0.99}, {"atom": "O266", "bonds_angstrom": {"Ga6": 1.825, "Zn59": 1.999, "Zn47": 2.023}, "bond_angles_degrees": [102.5, 118.7, 127.1], "iao_charge": -1.06, "iao_charge_in_the_clean_stack": -1.01}, {"atom": "Ga10", "bonds_angstrom": {"O263": 1.82, "O132": 1.828, "O81": 1.852, "O129": 1.859}, "bond_angles_degrees": [98.3, 100.3, 107.0, 111.6, 119.1, 120.7], "iao_charge": 1.06, "iao_charge_in_the_clean_stack": 0.95}, {"atom": "O104", "bonds_angstrom": {"Zn43": 1.922, "In38": 2.002, "In39": 2.17, "In29": 2.429}, "bond_angles_degrees": [97.4, 98.3, 100.7, 102.3, 123.7, 128.5], "iao_charge": -0.95, "iao_charge_in_the_clean_stack": -0.94}, {"atom": "Ga16", "bonds_angstrom": {"O232": 1.815, "O88": 1.858, "O116": 1.858, "O126": 1.912}, "bond_angles_degrees": [104.3, 107.2, 108.7, 110.4, 112.9, 113.2], "iao_charge": 1.04, "iao_charge_in_the_clean_stack": 1.06}, {"atom": "O238", "bonds_angstrom": {"H272": 0.984, "Ga19": 1.908, "Zn58": 2.131, "Ga17": 2.232}, "bond_angles_degrees": [93.1, 94.9, 99.5, 103.6, 124.4, 131.6], "iao_charge": -0.81, "iao_charge_in_the_clean_stack": -0.86}], "new_bonds_angstrom": {"Ga3–O132": 1.94, "Ga16–O88": 1.86, "Ga17–O75": 1.89, "Ga18–O130": 1.87, "Ga19–O116": 2.06, "In23–O91": 2.12, "In23–O195": 2.03, "In23–O248": 2.14, "In24–O67": 2.21, "In24–O110": 2.15, "In24–O231": 2.18, "In26–O87": 2.18, "In29–O203": 2.31, "In30–O130": 2.02, "In31–O106": 2.25, "In34–O76": 2.28, "In34–O135": 2.27, "In39–O104": 2.17, "In40–O268": 2.18, "Zn42–O80": 2.11, "Zn49–O88": 2.22, "Zn53–O74": 2.13, "Zn56–O224": 2.05, "Zn57–O78": 2.13, "Zn60–O64": 1.98, "Zn60–O126": 2.03, "O78–C271": 1.25, "O124–Al155": 1.97, "O140–C271": 1.27, "Al170–O222": 2.13, "Al187–O249": 1.88, "O238–H272": 0.98, "O258–C271": 1.31}, "broken_bonds_angstrom": {"Ga3–O266": 2.72, "Ga10–O104": 3.92, "Ga16–O238": 2.86, "Ga18–O78": 4.36, "In23–O140": 4.66, "In23–O258": 4.33, "In24–O91": 3.21, "In24–O132": 3.59, "In24–O248": 4.54, "In26–O76": 3.39, "In29–O263": 2.83, "In30–O78": 3.42, "In30–O140": 3.77, "In31–O130": 3.58, "In31–O206": 2.71, "In34–O195": 4.5, "In35–O91": 2.77, "In36–O242": 3.06, "In38–O224": 3.4, "In40–O78": 5.03, "Zn41–O132": 3.05, "Zn50–O75": 3.25, "Zn53–O81": 2.33, "Zn56–O75": 3.35, "Zn57–O100": 3.33, "Zn60–O68": 3.62, "Zn60–O129": 3.32, "O88–Al155": 3.29, "O97–Al187": 2.54, "O130–Al149": 4.06, "Al165–O222": 2.8, "Al180–O268": 2.87}, "largest_move_of_a_host_atom_angstrom": {"within 5 Å": 2.93, "beyond": 1.68}, "included_correction_for_periodic_images_eV": 3.48, "near_atoms_angstrom": {"H272": [-0.03, 0.28, -0.57], "O238": [0.94, 0.2, -0.73], "O232": [-1.8, 0.25, -0.58], "O140": [-0.77, -0.76, 1.82], "C271": [-0.31, 0.34, 2.24], "Ga16": [-1.4, -1.12, -1.7], "Zn60": [0.36, -2.2, 1.08], "O126": [-0.69, -2.54, -0.63], "Ga17": [2.66, -0.01, 0.68], "Zn58": [1.26, 2.29, -1.0], "O258": [0.94, 0.38, 2.66], "O78": [-1.0, 1.38, 2.3], "Zn57": [-2.6, 0.55, 1.16], "Ga19": [1.72, -0.58, -2.29], "O243": [2.24, 1.86, 0.67], "O227": [-0.59, 2.87, -0.92], "O116": [-0.2, -0.64, -3.04], "Ga4": [-2.27, 2.01, -1.2], "O131": [3.36, -0.51, -1.01], "In23": [-1.12, 3.8, 0.97], "O88": [-2.88, -1.76, -2.63], "O263": [0.74, -3.84, 2.04], "O129": [-0.01, -2.19, 4.38], "In29": [3.32, -2.88, 2.69], "Ga10": [0.14, -3.94, 3.75], "Ga6": [1.35, 2.44, 5.41], "O81": [-1.59, -4.49, 4.11], "O103": [-0.17, 3.58, 5.35], "Zn43": [3.11, -2.01, 5.94], "O132": [1.08, -5.16, 4.73], "O104": [3.84, -3.51, 4.98], "In39": [-5.09, -2.89, 5.02], "O266": [2.13, 3.16, 6.89], "O74": [-0.51, -4.01, 6.84], "In38": [3.09, -5.36, 5.09], "Ga3": [0.4, 5.2, 6.43], "Zn47": [1.05, 2.36, 8.39], "Zn59": [4.09, 3.48, 7.18], "O138": [2.05, -5.14, 7.15], "O268": [-0.71, 4.58, 7.8]}}, {"charge": "+5", "net_spin_moment_mu_B": 0, "atoms": [{"atom": "C271", "bonds_angstrom": {"H272": 1.104, "O140": 1.329, "O78": 1.408, "O258": 1.43}, "bond_angles_degrees": [105.9, 108.7, 109.3, 109.6, 111.2, 111.9], "iao_charge": 0.44}, {"atom": "H272", "bonds_angstrom": {"C271": 1.104}, "iao_charge": 0.14}, {"atom": "Ga16", "bonds_angstrom": {"O232": 1.815, "O116": 1.89, "O126": 1.895, "O88": 1.935}, "bond_angles_degrees": [90.5, 100.8, 104.8, 112.6, 113.2, 127.7], "iao_charge": 1.06, "iao_charge_in_the_clean_stack": 1.06}, {"atom": "O238", "bonds_angstrom": {"Ga19": 1.832, "Ga17": 1.886, "Zn58": 2.028}, "bond_angles_degrees": [89.8, 102.1, 108.1], "iao_charge": -0.9, "iao_charge_in_the_clean_stack": -0.86}, {"atom": "Ga18", "bonds_angstrom": {"O253": 1.803, "O246": 1.805, "O130": 1.878, "O85": 1.896}, "bond_angles_degrees": [93.4, 99.5, 104.3, 109.3, 122.5, 123.7], "iao_charge": 1.11, "iao_charge_in_the_clean_stack": 1.08}, {"atom": "O78", "bonds_angstrom": {"C271": 1.408, "In23": 2.127, "In30": 2.205}, "bond_angles_degrees": [96.1, 119.7, 134.9], "iao_charge": -0.61, "iao_charge_in_the_clean_stack": -0.83}, {"atom": "Ga19", "bonds_angstrom": {"O96": 1.79, "O238": 1.832, "O65": 1.865, "O116": 1.991}, "bond_angles_degrees": [86.8, 94.3, 106.9, 112.3, 120.8, 124.0], "iao_charge": 1.03, "iao_charge_in_the_clean_stack": 1.0}, {"atom": "O131", "bonds_angstrom": {"Ga17": 1.85, "Zn45": 1.889, "In22": 2.09}, "bond_angles_degrees": [106.5, 109.9, 130.3], "iao_charge": -0.95, "iao_charge_in_the_clean_stack": -0.95}], "new_bonds_angstrom": {"Ga16–O88": 1.94, "Ga18–O130": 1.88, "Ga19–O116": 1.99, "In23–O78": 2.13, "In23–O195": 2.02, "In23–O248": 2.2, "In24–O110": 2.17, "In29–O203": 2.38, "In30–O130": 2.08, "In34–O135": 2.15, "Zn57–O247": 2.24, "Zn60–O64": 2.0, "Zn60–O126": 2.03, "O78–C271": 1.41, "O124–Al155": 2.04, "O140–C271": 1.33, "Al187–O249": 1.96, "O258–C271": 1.43, "C271–H272": 1.1}, "broken_bonds_angstrom": {"Ga16–O238": 2.48, "Ga18–O78": 3.76, "Ga19–O131": 2.44, "In22–O64": 2.77, "In23–O140": 3.91, "In23–O258": 3.16, "In24–O248": 3.34, "In30–O140": 3.06, "In31–O130": 3.42, "In34–O195": 4.47, "In38–O138": 2.69, "In40–O78": 4.32, "Zn57–O140": 3.61, "Zn60–O68": 3.41, "Zn60–O129": 3.52, "O88–Al155": 3.31, "O97–Al187": 2.36, "O130–Al149": 4.0}, "largest_move_of_a_host_atom_angstrom": {"within 5 Å": 2.19, "beyond": 1.28}, "included_correction_for_periodic_images_eV": 1.73}, {"charge": "+4", "net_spin_moment_mu_B": 1, "atoms": [{"atom": "C271", "bonds_angstrom": {"H272": 1.084, "O243": 1.321, "O238": 1.343}, "bond_angles_degrees": [114.1, 115.4, 118.5], "iao_charge": 0.17}, {"atom": "H272", "bonds_angstrom": {"C271": 1.084}, "iao_charge": 0.17}, {"atom": "Ga4", "bonds_angstrom": {"O198": 1.866, "O247": 1.906, "O232": 1.91, "O227": 1.945, "O87": 1.958}, "iao_charge": 1.0, "iao_charge_in_the_clean_stack": 1.01}, {"atom": "O127", "bonds_angstrom": {"Zn54": 1.885, "In23": 2.058, "In30": 2.135}, "bond_angles_degrees": [104.5, 118.8, 128.5], "iao_charge": -1.0, "iao_charge_in_the_clean_stack": -1.05}, {"atom": "Ga16", "bonds_angstrom": {"O116": 1.812, "O232": 1.82, "O126": 1.864, "O88": 1.877}, "bond_angles_degrees": [101.0, 103.4, 104.5, 107.8, 116.0, 122.5], "iao_charge": 0.99, "iao_charge_in_the_clean_stack": 1.06}, {"atom": "O238", "bonds_angstrom": {"C271": 1.343, "Ga19": 1.956, "Zn58": 1.998}, "bond_angles_degrees": [116.2, 120.6, 121.2], "iao_charge": -0.63, "iao_charge_in_the_clean_stack": -0.86}, {"atom": "Ga17", "bonds_angstrom": {"O131": 1.827, "O64": 1.835, "O75": 1.853, "O243": 1.875}, "bond_angles_degrees": [96.6, 101.8, 105.6, 109.3, 115.6, 126.5], "iao_charge": 1.09, "iao_charge_in_the_clean_stack": 1.06}, {"atom": "In22", "bonds_angstrom": {"O231": 2.074, "O203": 2.095, "O65": 2.19, "O77": 2.191, "O64": 2.221}, "iao_charge": 1.26, "iao_charge_in_the_clean_stack": 1.23}], "new_bonds_angstrom": {"Ga4–O247": 1.91, "Ga16–O88": 1.88, "Ga17–O75": 1.85, "In26–O87": 2.3, "In30–O127": 2.13, "In37–O64": 2.48, "In39–O117": 2.2, "Zn56–O224": 2.12, "Zn58–O256": 2.07, "Zn58–O257": 1.95, "O124–Al155": 1.94, "Al170–O222": 2.16, "Al187–O249": 1.89, "O238–C271": 1.34, "O243–C271": 1.32, "C271–H272": 1.08}, "broken_bonds_angstrom": {"Ga4–O127": 3.43, "Ga16–O238": 3.22, "Ga17–O238": 2.94, "In22–O131": 3.31, "In25–O117": 2.58, "In26–O76": 2.94, "In33–O243": 4.88, "In35–O65": 2.71, "In35–O256": 2.81, "In39–O72": 3.26, "Zn48–O247": 3.47, "Zn50–O243": 3.7, "Zn56–O75": 3.12, "Zn57–O127": 2.72, "Zn58–O121": 2.86, "Zn58–O243": 4.07, "Zn60–O68": 2.75, "O88–Al155": 3.12, "O97–Al187": 2.56, "Al165–O222": 2.67}, "largest_move_of_a_host_atom_angstrom": {"within 5 Å": 2.5, "beyond": 0.85}, "hirshfeld_spins": {"C271": 0.4, "O243": 0.15, "O238": 0.11, "In23": 0.1}, "hyperfine_couplings_MHz": [{"atom": "In23", "isotope": "In-115", "isotropic": 803.1, "principal_values": [763.9, 769.3, 876.1]}, {"atom": "C271", "isotope": "C-13", "isotropic": 105.3, "principal_values": [50.6, 51.1, 214.1]}, {"atom": "H272", "isotope": "H-1", "isotropic": 88.6, "principal_values": [62.8, 84.3, 118.8]}, {"atom": "O243", "isotope": "O-17", "isotropic": -15.2, "principal_values": [-66.4, 9.6, 11.3]}], "localised_orbitals": [{"eV": 0.93, "spin": "up", "filling": 1.0, "share_on_the_near_atoms": 0.94, "largest_shares": {"C271": 0.35, "O243": 0.16, "O238": 0.12, "H272": 0.09}}, {"eV": 3.37, "spin": "down", "filling": 0.0, "share_on_the_near_atoms": 0.63, "largest_shares": {"C271": 0.18, "In23": 0.11, "O243": 0.07, "H272": 0.06}}], "included_correction_for_periodic_images_eV": 1.36}], "hydrogen's_vibrations_in_r²SCAN": {"charge": "+7", "stretches_with_only_that_bond's_atoms_moving_per_cm": [{"bond": "O238–H272", "length_angstrom": 0.989, "with_H": {"harmonic": 3215, "anharmonic_fundamental": 2854}, "with_D": {"harmonic": 2340, "anharmonic_fundamental": 2153}}], "harmonic_modes_of_its_H_with_all_other_atoms_held_per_cm": [894, 1116, 3116], "their_zero_point_energy_eV": {"H": 0.318, "D": 0.225}}, "higher_forms_with_the_passivant": {"charge +7": {"HSE06": [{"eV_higher": 0.29, "net_spin_moment_mu_B": 0, "new_bonds_angstrom": {"Ga3–O132": 1.94, "Ga16–O88": 1.86, "Ga17–O75": 1.87, "Ga18–O130": 1.87, "Ga19–O116": 2.06, "In23–O91": 2.16, "In23–O195": 2.03, "In23–O248": 2.12, "In24–O67": 2.21, "In24–O110": 2.13, "In24–O231": 2.12, "In26–O87": 2.19, "In29–O203": 2.49, "In30–O130": 2.04, "In34–O76": 2.28, "In34–O135": 2.27, "In39–O104": 2.19, "In40–O268": 2.19, "Zn42–O80": 2.09, "Zn46–O77": 2.28, "Zn49–O88": 2.21, "Zn50–O78": 2.04, "Zn53–O74": 2.15, "Zn56–O224": 2.05, "Zn60–O64": 1.96, "Zn60–O126": 1.98, "Zn60–O258": 2.22, "O78–C271": 1.25, "O124–Al155": 1.96, "O140–C271": 1.26, "Al170–O222": 2.11, "Al187–O249": 1.87, "O238–H272": 0.98, "O258–C271": 1.33}, "broken_bonds_angstrom": {"Ga3–O266": 2.65, "Ga10–O104": 3.81, "Ga16–O238": 2.85, "Ga18–O78": 4.37, "In23–O140": 4.16, "In23–O258": 4.58, "In24–O91": 3.27, "In24–O132": 3.64, "In24–O248": 4.65, "In26–O76": 3.36, "In30–O78": 4.02, "In31–O130": 3.33, "In32–O109": 2.72, "In34–O195": 4.46, "In36–O242": 2.61, "In38–O224": 3.42, "In40–O78": 4.96, "Zn41–O132": 3.02, "Zn50–O75": 3.29, "Zn50–O258": 3.06, "Zn53–O81": 2.31, "Zn56–O75": 3.31, "Zn57–O100": 3.05, "Zn60–O68": 3.73, "Zn60–O129": 3.4, "Zn60–O140": 3.49, "O88–Al155": 3.33, "O97–Al187": 2.57, "O130–Al149": 3.96, "Al165–O222": 2.83, "Al180–O268": 2.85}}], "r²SCAN": [{"eV_higher": 0.17, "net_spin_moment_mu_B": 0, "new_bonds_angstrom": {"Ga3–O132": 1.94, "Ga16–O88": 1.86, "Ga17–O75": 1.87, "Ga18–O130": 1.88, "Ga19–O116": 2.06, "In23–O91": 2.19, "In23–O195": 2.04, "In23–O248": 2.12, "In24–O67": 2.21, "In24–O110": 2.14, "In24–O231": 2.12, "In26–O87": 2.2, "In29–O203": 2.49, "In30–O130": 2.05, "In34–O76": 2.27, "In34–O135": 2.28, "In39–O104": 2.2, "In40–O268": 2.21, "Zn42–O80": 2.08, "Zn46–O77": 2.26, "Zn49–O88": 2.22, "Zn50–O78": 2.05, "Zn53–O74": 2.13, "Zn56–O224": 2.05, "Zn60–O64": 1.96, "Zn60–O126": 1.98, "Zn60–O258": 2.2, "O78–C271": 1.25, "O124–Al155": 1.96, "O140–C271": 1.27, "Al170–O222": 2.1, "Al187–O249": 1.87, "O238–H272": 0.99, "O258–C271": 1.34}, "broken_bonds_angstrom": {"Ga3–O266": 2.58, "Ga10–O104": 3.81, "Ga16–O238": 2.85, "Ga18–O78": 4.41, "In23–O140": 4.14, "In23–O258": 4.55, "In24–O91": 3.24, "In24–O132": 3.63, "In24–O248": 4.65, "In26–O76": 3.33, "In30–O78": 4.01, "In31–O130": 3.18, "In32–O109": 2.67, "In34–O195": 4.51, "In36–O242": 2.59, "In38–O224": 3.45, "In40–O78": 4.96, "Zn41–O132": 2.98, "Zn50–O75": 3.28, "Zn50–O258": 3.06, "Zn56–O75": 3.33, "Zn57–O100": 3.01, "Zn60–O68": 3.7, "Zn60–O129": 3.39, "Zn60–O140": 3.48, "O88–Al155": 3.31, "O97–Al187": 2.6, "O130–Al149": 3.87, "Al159–O249": 2.3, "Al165–O222": 2.84, "Al180–O268": 2.82}}, {"eV_higher": 0.68, "net_spin_moment_mu_B": 0, "new_bonds_angstrom": {"Ga3–O132": 1.95, "Ga16–O88": 2.03, "Ga18–O130": 1.87, "Ga19–O116": 2.06, "In23–O91": 2.18, "In23–O195": 2.03, "In23–O248": 2.14, "In24–O67": 2.25, "In24–O110": 2.11, "In24–O231": 2.15, "In26–O87": 2.21, "In29–O203": 2.47, "In30–O130": 2.02, "In34–O76": 2.28, "In34–O135": 2.26, "In39–O104": 2.2, "In40–O268": 2.19, "Zn42–O80": 2.05, "Zn49–O88": 2.06, "Zn53–O74": 2.08, "Zn56–O224": 2.22, "Zn57–O78": 2.04, "Zn60–O64": 2.01, "Zn60–O126": 2.0, "O78–C271": 1.26, "O124–Al155": 1.95, "O140–C271": 1.27, "Al170–O222": 2.11, "Al187–O249": 1.86, "O232–H272": 1.01, "O258–C271": 1.31}, "broken_bonds_angstrom": {"Ga3–O266": 2.75, "Ga10–O104": 3.77, "Ga18–O78": 4.34, "In22–O64": 2.53, "In23–O140": 4.49, "In23–O258": 4.22, "In24–O91": 3.09, "In24–O132": 3.7, "In24–O248": 4.43, "In26–O76": 3.41, "In30–O78": 3.52, "In30–O140": 3.85, "In31–O130": 3.73, "In34–O195": 4.41, "In36–O242": 3.06, "In38–O138": 2.75, "In40–O78": 4.94, "Zn41–O132": 2.98, "Zn49–O80": 2.57, "Zn57–O100": 3.3, "Zn60–O68": 3.46, "Zn60–O129": 3.21, "O88–Al155": 3.43, "O97–Al187": 2.6, "O130–Al149": 4.12, "Al159–O249": 2.33, "Al165–O222": 2.85, "Al180–O268": 2.79}}, {"eV_higher": 1.43, "net_spin_moment_mu_B": 0, "new_bonds_angstrom": {"Ga3–O132": 1.95, "Ga16–O88": 1.95, "Ga18–O130": 1.86, "Ga19–O116": 2.02, "In23–O78": 2.43, "In23–O91": 2.24, "In23–O195": 2.03, "In23–O248": 2.15, "In24–O67": 2.35, "In24–O110": 2.19, "In24–O231": 2.23, "In26–O87": 2.25, "In29–O203": 2.37, "In30–O130": 2.02, "In34–O76": 2.39, "In34–O135": 2.21, "In39–O104": 2.22, "In40–O268": 2.18, "Zn49–O88": 2.2, "Zn53–O74": 1.99, "Zn56–O224": 2.26, "Zn57–O78": 2.18, "Zn60–O64": 1.96, "Zn60–O126": 1.98, "O78–C271": 1.25, "O124–Al155": 2.0, "O129–H272": 0.98, "O140–C271": 1.28, "Al170–O222": 2.13, "Al187–O249": 1.88, "O258–C271": 1.32}, "broken_bonds_angstrom": {"Ga3–O266": 2.58, "Ga10–O104": 3.8, "Ga16–O238": 2.41, "Ga18–O78": 4.37, "Ga19–O131": 2.32, "In22–O64": 2.71, "In23–O140": 4.38, "In23–O258": 3.94, "In24–O132": 3.86, "In24–O248": 4.36, "In26–O76": 3.26, "In30–O78": 3.41, "In30–O140": 3.72, "In31–O130": 3.78, "In34–O195": 4.57, "In35–O91": 3.06, "In36–O242": 3.1, "In38–O138": 3.08, "In40–O78": 5.05, "Zn41–O132": 3.14, "Zn57–O100": 3.16, "Zn57–O140": 2.48, "Zn60–O68": 3.53, "Zn60–O129": 3.25, "O88–Al155": 3.36, "O97–Al187": 2.54, "O130–Al149": 4.17, "Al159–O249": 2.31, "Al165–O222": 2.77, "Al180–O268": 2.75}}, {"eV_higher": 2.12, "net_spin_moment_mu_B": 0, "new_bonds_angstrom": {"Ga3–O132": 1.91, "Ga16–O88": 1.96, "Ga18–O130": 1.82, "Ga19–O116": 2.01, "In23–O78": 2.39, "In23–O91": 2.25, "In23–O195": 2.03, "In23–O248": 2.14, "In24–O67": 2.35, "In24–O110": 2.2, "In24–O231": 2.25, "In26–O87": 2.24, "In29–O203": 2.35, "In30–O130": 2.04, "In34–O76": 2.39, "In34–O135": 2.22, "In39–O104": 2.22, "In40–O268": 2.17, "Zn49–O88": 2.2, "Zn53–O74": 2.05, "Zn56–O224": 2.28, "Zn57–O78": 2.18, "Zn60–O64": 1.96, "Zn60–O126": 2.0, "O78–C271": 1.26, "O85–H272": 1.02, "O124–Al155": 2.02, "O140–C271": 1.27, "Al170–O222": 2.15, "Al187–O249": 1.89, "O258–C271": 1.33}, "broken_bonds_angstrom": {"Ga3–O266": 2.72, "Ga10–O104": 3.79, "Ga16–O238": 2.39, "Ga18–O78": 4.4, "Ga19–O131": 2.34, "In22–O64": 2.84, "In23–O140": 4.26, "In23–O258": 3.88, "In24–O132": 3.78, "In24–O248": 4.35, "In26–O76": 3.27, "In30–O78": 3.29, "In30–O140": 3.67, "In31–O130": 3.85, "In34–O195": 4.56, "In35–O91": 3.04, "In36–O242": 3.07, "In38–O138": 3.0, "In40–O78": 4.94, "Zn41–O132": 3.03, "Zn57–O100": 3.15, "Zn57–O140": 2.45, "Zn60–O68": 3.48, "Zn60–O129": 3.29, "O88–Al155": 3.35, "O97–Al187": 2.5, "O130–Al149": 4.28, "Al165–O222": 2.74, "Al180–O268": 2.8}}]}, "charge +5": {"HSE06": [{"eV_higher": 0.54, "net_spin_moment_mu_B": 0, "new_bonds_angstrom": {"Ga16–O88": 1.96, "Ga17–O258": 2.03, "Ga18–O130": 1.88, "Ga19–O116": 2.19, "In23–O78": 2.22, "In23–O195": 1.99, "In23–O248": 2.22, "In24–O110": 2.18, "In29–O203": 2.34, "In30–O130": 2.05, "In34–O135": 2.14, "Zn48–O67": 2.12, "Zn56–O224": 2.26, "Zn57–O247": 2.13, "Zn60–O64": 2.01, "Zn60–O126": 1.99, "O78–C271": 1.29, "O124–Al155": 2.05, "O140–C271": 1.24, "Al187–O249": 1.96, "C271–H272": 1.08}, "broken_bonds_angstrom": {"Ga16–O238": 2.4, "Ga18–O78": 3.78, "In23–O140": 4.03, "In23–O258": 3.46, "In24–O248": 3.31, "In30–O140": 3.24, "In31–O130": 3.64, "In34–O195": 4.66, "In38–O138": 2.69, "In40–O78": 4.55, "Zn57–O140": 3.58, "Zn60–O68": 3.45, "Zn60–O129": 3.46, "O88–Al155": 3.31, "O97–Al187": 2.38, "O130–Al149": 4.14}}], "r²SCAN": [{"eV_higher": 0.38, "net_spin_moment_mu_B": 0, "new_bonds_angstrom": {"Ga16–O88": 1.97, "Ga17–O258": 2.02, "Ga18–O130": 1.89, "Ga19–O116": 2.16, "In23–O78": 2.22, "In23–O195": 2.0, "In23–O248": 2.22, "In24–O110": 2.18, "In29–O203": 2.35, "In30–O130": 2.06, "In34–O135": 2.16, "Zn56–O224": 2.23, "Zn57–O247": 2.12, "Zn60–O64": 2.01, "Zn60–O126": 1.98, "O78–C271": 1.3, "O124–Al155": 2.07, "O140–C271": 1.24, "Al187–O249": 1.96, "C271–H272": 1.09}, "broken_bonds_angstrom": {"Ga16–O238": 2.36, "Ga18–O78": 3.77, "In23–O140": 4.03, "In23–O258": 3.43, "In24–O248": 3.31, "In30–O140": 3.24, "In31–O130": 3.58, "In34–O195": 4.65, "In40–O78": 4.54, "Zn57–O140": 3.59, "Zn60–O68": 3.41, "Zn60–O129": 3.45, "O88–Al155": 3.29, "O97–Al187": 2.39, "O130–Al149": 4.09}}, {"eV_higher": 0.53, "net_spin_moment_mu_B": 0, "new_bonds_angstrom": {"Ga13–O78": 2.3, "Ga16–O88": 1.9, "Ga18–O130": 1.86, "Ga19–O116": 1.92, "In23–Zn50": 2.68, "In29–O203": 2.17, "In29–O231": 2.39, "In30–O130": 2.1, "In39–O104": 2.22, "Zn43–O129": 2.24, "Zn53–O74": 1.96, "Zn57–O247": 2.24, "Zn60–O64": 1.95, "Zn60–O126": 1.93, "Zn60–O258": 1.97, "O78–C271": 1.29, "O124–Al155": 2.04, "O140–C271": 1.22, "Al187–O249": 2.13, "O218–H272": 0.97, "O258–C271": 1.34}, "broken_bonds_angstrom": {"Ga10–O81": 3.35, "Ga16–O238": 2.67, "Ga18–O78": 2.89, "Ga19–O131": 2.77, "In22–O64": 3.35, "In23–O140": 3.46, "In23–O258": 2.88, "In29–O104": 2.93, "In29–O245": 4.16, "In30–O140": 3.17, "In31–O130": 3.36, "In38–O138": 3.11, "In40–O78": 4.68, "Zn43–O104": 2.82, "Zn50–O258": 3.94, "Zn53–O218": 3.43, "Zn60–O68": 3.97, "Zn60–O129": 3.9, "Zn60–O140": 3.08, "O88–Al155": 3.22, "O130–Al149": 3.79}}, {"eV_higher": 0.65, "net_spin_moment_mu_B": 0, "new_bonds_angstrom": {"Ga16–O88": 1.87, "Ga18–O130": 1.88, "Ga19–O116": 2.02, "In23–Zn50": 2.75, "In30–O130": 2.08, "Zn57–O247": 2.05, "Zn60–O64": 1.97, "Zn60–O126": 1.95, "Zn60–O258": 2.05, "O78–C271": 1.27, "O124–Al155": 2.07, "O140–C271": 1.24, "Al187–O249": 1.95, "O232–H272": 0.99, "O258–C271": 1.33}, "broken_bonds_angstrom": {"Ga16–O238": 2.64, "Ga18–O78": 3.1, "Ga19–O131": 2.39, "In22–O64": 2.57, "In23–O140": 3.54, "In23–O258": 2.98, "In30–O140": 3.27, "In31–O130": 3.46, "In40–O78": 4.45, "Zn50–O258": 3.75, "Zn57–O140": 2.48, "Zn57–O232": 2.45, "Zn60–O68": 3.73, "Zn60–O129": 3.72, "Zn60–O140": 2.92, "O88–Al155": 3.19, "O97–Al187": 2.43, "O130–Al149": 3.86}}, {"eV_higher": 0.74, "net_spin_moment_mu_B": 0, "new_bonds_angstrom": {"Ga16–O88": 1.89, "Ga18–O130": 1.87, "Ga19–O116": 1.9, "In23–In24": 3.06, "In23–Zn50": 2.9, "In23–O78": 2.5, "In30–O130": 2.08, "Zn57–O247": 2.18, "Zn60–O64": 1.92, "Zn60–O126": 1.98, "O68–H272": 1.01, "O78–C271": 1.27, "O124–Al155": 2.07, "O140–C271": 1.25, "Al187–O249": 1.97, "O258–C271": 1.32}, "broken_bonds_angstrom": {"Ga16–O238": 2.81, "Ga18–O78": 3.64, "Ga19–O131": 3.32, "In22–O64": 2.85, "In23–O140": 3.9, "In23–O258": 2.66, "In29–O245": 2.7, "In30–O140": 3.57, "In31–O130": 3.51, "In40–O78": 4.65, "Zn50–O258": 3.25, "Zn57–O140": 3.25, "Zn60–O68": 3.58, "Zn60–O129": 3.52, "O88–Al155": 3.16, "O97–Al187": 2.37, "O130–Al149": 3.99}}, {"eV_higher": 0.8, "net_spin_moment_mu_B": 0, "new_bonds_angstrom": {"Ga4–O247": 1.9, "Ga16–O88": 1.86, "Ga17–O75": 1.86, "Ga20–O67": 1.98, "In23–C271": 2.24, "In26–O87": 2.24, "In30–O127": 2.19, "In33–O242": 2.4, "In37–O64": 2.5, "In39–O117": 2.17, "Zn52–O265": 2.01, "Zn56–O224": 2.1, "Zn57–O247": 2.26, "Zn58–O256": 2.05, "Zn58–O257": 1.94, "O124–Al155": 1.92, "O126–H272": 0.97, "Al170–O222": 2.08, "Al187–O249": 1.87, "O238–C271": 1.28, "O243–C271": 1.29}, "broken_bonds_angstrom": {"Ga4–O127": 3.28, "Ga16–O238": 3.03, "Ga17–O238": 3.09, "Ga20–O63": 2.69, "In22–O131": 3.41, "In25–O117": 2.72, "In26–O76": 3.21, "In33–O243": 4.9, "In34–O256": 2.56, "In35–O65": 3.08, "In39–O72": 3.11, "In40–O103": 2.73, "Zn48–O247": 3.94, "Zn50–O243": 3.62, "Zn52–O126": 3.33, "Zn56–O75": 3.16, "Zn57–O127": 2.64, "Zn58–O121": 2.77, "Zn58–O243": 4.04, "O88–Al155": 3.23, "O97–Al187": 2.62, "Al159–O249": 2.3, "Al165–O222": 2.78}}, {"eV_higher": 1.04, "net_spin_moment_mu_B": 0, "new_bonds_angstrom": {"Ga16–O88": 1.91, "Ga18–O130": 1.85, "Ga19–O116": 1.95, "In23–Zn50": 2.71, "In29–O203": 2.41, "In30–O130": 2.11, "Zn57–O247": 2.28, "Zn60–O64": 1.95, "Zn60–O126": 1.93, "Zn60–O258": 2.01, "O78–C271": 1.29, "O124–Al155": 2.13, "O129–H272": 0.99, "O140–C271": 1.22, "Al187–O249": 2.03, "O258–C271": 1.34}, "broken_bonds_angstrom": {"Ga16–O238": 2.67, "Ga18–O78": 3.01, "Ga19–O131": 2.69, "In22–O64": 2.73, "In23–O140": 3.54, "In23–O258": 2.97, "In29–O245": 2.88, "In30–O140": 3.22, "In31–O130": 3.38, "In40–O78": 4.55, "Zn50–O258": 3.89, "Zn60–O68": 3.79, "Zn60–O129": 3.92, "Zn60–O140": 2.93, "O88–Al155": 3.2, "O130–Al149": 3.86}}, {"eV_higher": 1.36, "net_spin_moment_mu_B": 0, "new_bonds_angstrom": {"Ga4–O247": 1.92, "Ga16–O88": 1.87, "Ga17–O75": 1.84, "In26–O87": 2.35, "In30–O127": 2.17, "In39–O117": 2.19, "Zn54–O72": 2.27, "Zn56–O224": 2.08, "Zn57–O247": 2.28, "Zn58–O256": 2.05, "Zn58–O257": 1.92, "O124–Al155": 1.94, "Al170–O222": 2.05, "Al187–O249": 1.87, "O238–C271": 1.28, "O243–C271": 1.25, "C271–H272": 1.09}, "broken_bonds_angstrom": {"Ga4–O127": 3.51, "Ga16–O238": 3.06, "Ga17–O238": 3.04, "In22–O131": 3.38, "In25–O117": 2.62, "In26–O76": 2.73, "In33–O243": 4.94, "In35–O256": 2.91, "In39–O72": 3.37, "Zn48–O247": 3.56, "Zn50–O243": 3.67, "Zn56–O75": 3.14, "Zn57–O127": 2.82, "Zn58–O121": 2.87, "Zn58–O243": 4.07, "O88–Al155": 3.14, "O97–Al187": 2.62, "Al159–O249": 2.32, "Al165–O222": 2.73}}]}, "charge +4": {"r²SCAN": [{"eV_higher": 0.04, "net_spin_moment_mu_B": 1, "new_bonds_angstrom": {"Ga4–O247": 1.99, "Ga16–O88": 1.96, "Ga17–O75": 1.86, "In21–O72": 2.24, "In23–C271": 2.51, "In30–O127": 2.22, "In39–O117": 2.2, "Zn48–O67": 1.94, "Zn49–O88": 2.24, "Zn56–O224": 2.07, "Zn57–O247": 2.18, "Zn58–O257": 1.99, "O124–Al155": 1.99, "Al146–O213": 2.2, "Al187–O249": 1.91, "O238–C271": 1.36, "O243–C271": 1.32, "C271–H272": 1.1}, "broken_bonds_angstrom": {"Ga4–O127": 3.24, "Ga16–O238": 2.36, "Ga17–O238": 3.3, "In21–O67": 3.1, "In22–O131": 3.23, "In25–O117": 2.59, "In33–O243": 4.16, "In35–O65": 2.73, "In39–O72": 3.1, "In40–O103": 2.73, "Zn41–O81": 2.57, "Zn48–O247": 3.15, "Zn56–O75": 2.94, "Zn57–O127": 2.49, "Zn58–O243": 3.0, "O88–Al155": 3.36, "O97–Al187": 2.54, "Al159–O249": 2.31}}, {"eV_higher": 1.04, "net_spin_moment_mu_B": 1, "new_bonds_angstrom": {"Ga16–O88": 1.84, "Ga19–O116": 1.95, "In22–O100": 2.4, "In23–O238": 2.4, "In37–O218": 2.38, "In39–O117": 2.15, "Zn52–O265": 2.09, "Zn55–O65": 2.26, "Zn57–O247": 2.16, "Zn60–C271": 2.35, "O124–Al155": 1.95, "O126–C271": 1.36, "Al187–O249": 1.92, "O238–C271": 1.35, "C271–H272": 1.09}, "broken_bonds_angstrom": {"Ga16–O238": 2.85, "Ga19–O238": 2.95, "In22–O65": 3.28, "In25–O117": 2.67, "In37–O100": 2.89, "In39–O72": 3.14, "Zn52–O126": 2.86, "Zn55–O116": 2.47, "Zn57–O140": 3.04, "Zn58–O238": 3.06, "O88–Al155": 3.17, "O97–Al187": 2.46, "Al159–O249": 2.32}}, {"eV_higher": 1.55, "net_spin_moment_mu_B": 1, "new_bonds_angstrom": {"Ga16–O88": 1.89, "Ga17–C271": 1.97, "Ga19–O116": 1.92, "In23–O232": 2.17, "In23–C271": 2.32, "In29–O203": 2.35, "In39–O117": 2.18, "Zn57–O247": 2.16, "O64–H272": 1.06, "Al146–O213": 2.18, "Al187–O249": 1.93, "O243–C271": 1.32, "O258–C271": 1.37}, "broken_bonds_angstrom": {"Ga16–O238": 2.66, "Ga17–O243": 2.48, "Ga19–O131": 3.29, "In22–O64": 2.72, "In23–O258": 2.63, "In25–O117": 2.68, "In29–O263": 3.22, "In33–O243": 2.95, "In39–O72": 3.02, "Zn45–O100": 2.49, "Zn57–O140": 2.95, "O88–Al155": 2.91, "O97–Al187": 2.47, "Al159–O249": 2.3}}]}}, "run_times": ["r²SCAN relaxation in our DFT code, 138 runs (270 to 271 atoms): 71 to 2,292 s each on 16 vCPUs (AMD EPYC, Intel Xeon, Intel Xeon 6975P-C, Intel Xeon Platinum 8488C).", "search of the defect's forms with the learned potential PET-MAD, 6 runs (270 to 271 atoms): 351 to 787 s each on 16 vCPUs (AMD EPYC, Intel Xeon).", "r²SCAN single point with a search for lower states in our DFT code, 11 runs (270 to 271 atoms): 125 to 410 s each on 16 vCPUs (AMD EPYC, Intel Xeon, Intel Xeon 6975P-C).", "r²SCAN rough single points on the proposed forms in our DFT code, 22 runs (270 to 271 atoms): 47 to 738 s each on 16 vCPUs (AMD EPYC, Intel Xeon, Intel Xeon 6975P-C, Intel Xeon Platinum 8259CL).", "relaxations with a learned potential, and not DFT, 29 runs (270 to 271 atoms): 8 to 25 s each on one shared H100.", "HSE06 relaxation in our DFT code, 4 runs (270 to 271 atoms): 19 to 95 s each on one H200.", "HSE06 single point with a search for lower states in our DFT code, 3 runs (270 to 271 atoms): 35 to 44 s each on one H200.", "HSE06 relaxation in our DFT code, 4 runs (270 to 271 atoms): 552 to 1,323 s each on 16 vCPUs (AMD EPYC, Intel Xeon).", "HSE06 relaxation in our DFT code (270 atoms): 668 s on 32 vCPUs (AMD EPYC).", "HSE06 single point with a search for lower states in our DFT code, 2 runs (270 atoms): 771 to 3,652 s each on 32 vCPUs (Intel Xeon).", "HSE06 single point with a search for lower states in our DFT code, 4 runs (270 to 271 atoms): 38 to 43 s each on one H100.", "r²SCAN relaxation in our DFT code, 4 runs (270 to 271 atoms): 15 to 19 s each on one H100.", "r²SCAN single point with a search for lower states in our DFT code, 11 runs (270 to 271 atoms): 12 to 23 s each on one H100.", "HSE06 relaxation in our DFT code, 5 runs (271 atoms): 18 to 39 s each on one H100.", "HISS single point with a search for lower states in our DFT code, 7 runs (270 to 271 atoms): 52 to 64 s each on one H100.", "TASK single point with a search for lower states in our DFT code, 4 runs (270 to 271 atoms): 13 to 16 s each on one H100.", "TASK single point with a search for lower states in our DFT code, 3 runs (270 to 271 atoms): 129 to 308 s each on 16 vCPUs (AMD EPYC, Intel Xeon 6975P-C).", "r²SCAN displacements of hydrogen in our DFT code (271 atoms): 811 s on 16 vCPUs (Intel Xeon 6975P-C)."]}